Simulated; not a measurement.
{"formula": "HgTe", "space_group": "P3_221", "property": "self-trapping of a carrier as a small polaron", "of": {"carrier": "electron"}, "method": {"name": "r²SCAN+rVV10 supercell at one k-point, searched from several distortions in PBEsol, with the carrier's self-interaction avoided by taking its energy from an orbital of the distorted, neutral cell and its forces from a run with a twentieth of it", "program": "VASP 6.6.1, with our DFT code for the permittivities", "known_error": "In 34 cases in oxides and halides, of which only three were free holes, it agreed with measurement on whether a carrier traps itself."}, "notes": ["A starting distortion around a single atom was calculated for Hg, and for no other element.", "The values leave out spin–orbit coupling.", "The remaining notes are on the crystal's structure and ground state.", "Without spin–orbit coupling, a narrow gap in r²SCAN+rVV10 of a compound of Sb, Te, Hg or Tl can be too wide as well as too narrow."], "structure": {"cell": {"a": 4.558, "c": 10.284}, "sites": [["Hg", "3a", 0.3374, 0, "2/3"], ["Te", "3b", 0.4695, 0, "1/6"]], "relaxed_in": "r²SCAN+rVV10", "starting_structure": "a calculated one from the Materials Project"}, "values": {"trapping_energy_eV": 0.0}, "ground_state": {"method": "r²SCAN+rVV10", "program": "our DFT code", "energy_above_hull_meV_per_atom": 9, "magnetic_order": "none"}, "notes_on_the_results": {"notes": ["The supercell has 54 atoms, and its images lie 13.0 Å apart. In that cell, at one mean-value k-point, away from Γ, VASP relaxed two starting distortions with PBEsol, in which none bound the electron, and then the likeliest of them with r²SCAN+rVV10. In r²SCAN+rVV10, at that k-point, the undistorted cell's lowest empty orbital is 60% on Te and 40% on Hg, counting only what lies within spheres about the atoms, which would miss much of it if it is s-like.", "No self-trapped electron was found. From the likeliest starting structure it spread too far to count as localised in both functionals, even when the forces that it exerts on the atoms were artificially increased. So the trapping energy is given as 0. A large polaron, wider than the cell, isn't ruled out.", "The remaining notes are on the crystal's structure and ground state.", "The crystal lies 9 meV per atom above another structure of this formula, a measured one (COD 1537778) in space group F-43m."]}, "run_times": {"this_property": ["Our DFT code, r²SCAN single point, 2 runs (6 atoms): 9 s (75 k-points) and 18 s (243 k-points) on 4 vCPUs (Intel Xeon Platinum 8488C).", "Our DFT code, r²SCAN single point with band energies, 2 runs (6 atoms, 144 k-points): 12 s (bands at 18 k-points) and 29 s (bands at 113 k-points) on 4 vCPUs.", "Our DFT code, r²SCAN DFPT Γ-point phonons, permittivity and Born charges with their ground state (6 atoms, 144 k-points, 576-point k-mesh for the density and further k-points of its own for the field's response): 76 s on 16 vCPUs (AMD EPYC).", "pydefect, finite-size charge corrections: 2 s on 4 vCPUs (AMD EPYC)."]}}